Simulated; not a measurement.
{"formula": "Ca2Rh2Ge", "space_group": "C2/c", "property": "electric field gradients and quadrupole couplings", "method": {"name": "r²SCAN", "program": "dft", "known_error": "In our tests on 74 crystals, 83 quadrupole couplings of various elements lay typically 10% from the measured ones, and within 25% four times in five, though small ones can be far off."}, "notes": ["The gradients are for atoms at rest. Vzz is the tensor's principal value of largest size. A coupling is the size of eQVzz/h, for the isotope's tabulated quadrupole moment Q (Stone, IAEA, INDC(NDS)-0833, 2021)."], "caution": "Some of these results are doubtful; see the notes after them.", "structure": {"cell": {"a": 9.867, "b": 5.689, "c": 7.483, "beta": 102.51}, "sites": [["Ca", "8f", 0.146, 0.1355, 0.1431], ["Rh", "8f", 0.132, 0.3594, 0.509], ["Ge", "4e", 0, 0.5934, 0.25]], "relaxed_in": "r²SCAN", "starting_structure": "a calculated one from the Open Quantum Materials Database"}, "values": {"sites": {"Ca": {"Vzz_1e21_V_per_m2": 3.78, "asymmetry": 0.89, "Vzz_axis": "at 73° to its shortest bond (to Rh)", "isotope": "43Ca", "quadrupole_coupling_size_MHz": 3.72, "highest_NQR_line_MHz": 0.73}, "Rh": {"Vzz_1e21_V_per_m2": -10.1, "asymmetry": 0.24}, "Ge": {"Vzz_1e21_V_per_m2": -9.08, "asymmetry": 0.54, "isotope": "73Ge", "quadrupole_coupling_size_MHz": 43.0, "highest_NQR_line_MHz": 7.0}}}, "ground_state": {"method": "r²SCAN", "program": "dft", "energy_above_hull_meV_per_atom": 0, "magnetic_order": "none"}, "notes_on_the_results": {"notes": ["At Rh and Ge, a coarser mesh of k-points may change the gradient by up to a quarter, or by 0.04 × 10²¹ V/m² where it is small.", "Where the asymmetry is near 1, Vzz's sign and axis say little."]}, "run_times": {"this_property": ["r²SCAN single point with electric field gradients, 2 runs (10 atoms): 19 s (968 k-points) and 46 s (2,160 k-points) on 16 vCPUs (AMD EPYC)."]}}